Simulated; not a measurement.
{"formula": "V5W3O20", "space_group": "P1", "property": "surface energy and band edges", "of": {"face": "(0 1 0)", "terminations": ["O, with O at 0.08 Å and V at 0.53 Å beneath it as cut", "2 O, with V2O2 at 0.66 Å beneath it as cut"]}, "method": {"name": "r²SCAN+U (U = 1 eV on V and 3 eV on W) on a slab", "program": "dft"}, "notes": ["The cut breaks 6.0 V–O (1.82 to 1.98 Å) and 2.0 W–O (1.89 Å) bonds per nm², for the two new faces together.", "The slab's two sides differ, so its energy and stress are their means, and any pair of numbers is in the order of the terminations.", "The slab is bare and stoichiometric. A learned potential (PET-OMat) chose its cut and starting positions, from which r²SCAN+U relaxed it, with its middle held.", "The values leave out spin–orbit coupling.", "The remaining notes are on the crystal's structure and ground state.", "r²SCAN+U can choose the wrong magnetic order, or give one to a crystal that really has none.", "A U can give moments to a compound with one d electron that really has none, as it does the metal SrVO₃, and VO₂, whose ions really pair."], "caution": "Some of these results are doubtful; see the notes after them.", "structure": {"cell": {"a": 3.942, "b": 7.429, "c": 12.673, "alpha": 73.14, "beta": 89.31, "gamma": 89.91}, "sites": [["V", "1a", 0, 0, 0], ["V", "1a", 0.0118, 0.5112, 0.9829], ["V", "1a", 0.0206, 0.0081, 0.4862], ["V", "1a", 0.8245, 0.3417, 0.8028], ["V", "1a", 0.8318, 0.8564, 0.2914], ["W", "1a", 0.8414, 0.8564, 0.7863], ["W", "1a", 0.8494, 0.3599, 0.2839], ["W", "1a", 0.9937, 0.5047, 0.5007], ["O", "1a", 0.3986, 0.8546, 0.7892], ["O", "1a", 0.4048, 0.3576, 0.2916], ["O", "1a", 0.4067, 0.0088, 0.9874], ["O", "1a", 0.4238, 0.3529, 0.7936], ["O", "1a", 0.4251, 0.857, 0.29], ["O", "1a", 0.4179, 0.507, 0.9887], ["O", "1a", 0.4264, 0.0067, 0.4909], ["O", "1a", 0.438, 0.5054, 0.4963], ["O", "1a", 0.9097, 0.0988, 0.8083], ["O", "1a", 0.9094, 0.2671, 0.9533], ["O", "1a", 0.915, 0.5886, 0.8207], ["O", "1a", 0.9122, 0.4328, 0.1404], ["O", "1a", 0.9168, 0.7842, 0.9524], ["O", "1a", 0.9157, 0.9225, 0.6413], ["O", "1a", 0.9227, 0.7666, 0.4573], ["O", "1a", 0.9228, 0.2787, 0.4628], ["O", "1a", 0.9239, 0.5837, 0.3253], ["O", "1a", 0.9273, 0.4377, 0.6468], ["O", "1a", 0.9268, 0.9329, 0.1365], ["O", "1a", 0.926, 0.0974, 0.3239]], "relaxed_in": "r²SCAN+U (U = 1 eV on V and 3 eV on W)", "starting_structure": "a calculated one from the Alexandria database", "slab": {"atoms": 84, "thickness_A": 21.3, "surface_cell": {"a": 3.94, "b": 12.67, "gamma": 90.7}}}, "values": {"mean_surface_energy_J_per_m2": null, "ionisation_energy_eV": null, "electron_affinity_eV": null}, "ground_state": {"method": "r²SCAN+U", "program": "dft", "energy_above_hull_meV_per_atom": 26, "magnetic_order": "ferromagnetic", "kind_of_order_is_decided_in_this_method": false}, "notes_on_the_results": {"notes": ["Those differ slightly, which adds to the error of any difference between the runs, and can by itself fail a check.", "The slab, or the cell that it's set against, may not have kept the crystal's state of spins and orbitals, since the slab has under a quarter of that cell's gap. So its figures are unreliable, and none is given as a value.", "In the slab's middle, the orbitals that have a U started from the crystal's own filling. Near its faces they went on from a thinner slab's, which had started from that too. The free atoms were slightly shaken. Some or all of the outer V and W ions ended in another filling than the crystal's. The outer ions' other fillings weren't searched, and one may lie lower.", "The remaining notes are on the crystal's structure and ground state.", "The magnetic order is undecided, since the lowest states are too close to rank with confidence.", "The gap depends on the order: in r²SCAN+U and on the same k-points, another state, with opposed spins and no net moment, has a gap that is 0.13 eV wider."], "on_the_method": {"known_error": "None applies, since it gives no value."}}, "run_times": {"this_property": ["The learned potential PET-OMat, first guess at the structure, which DFT may not use (28 atoms): 12 s on 4 vCPUs (Intel Xeon).", "The learned potential PET-OMat, screening and relaxations of candidate slabs, 6 runs: from 1.8 min (at most 96 atoms, 1 face) to 7.9 min (at most 96 atoms, 11 faces) on 16 vCPUs (AMD EPYC), summing to 20 min.", "r²SCAN+U single point, 4 runs (spin-polarised, cell with vacuum): from 52 min (112 atoms, 16 k-points) to 2.3 h (84 atoms, 70 k-points) on 32 vCPUs, summing to 7.1 h.", "r²SCAN+U single point (84 atoms, 24 k-points, spin-polarised, cell with vacuum): 94 min on 16 vCPUs (AMD EPYC).", "r²SCAN+U single point, 19 runs (spin-polarised): from 64 s (56 atoms, 12 k-points, cell with vacuum) to 23 min (140 atoms, 12 k-points, cell with vacuum) on 16 vCPUs, summing to 2.0 h.", "r²SCAN+U single point, 2 runs (spin-polarised): 12 min (56 atoms, 336 k-points) and 19 min (140 atoms, 40 k-points, cell with vacuum) on 32 vCPUs (Intel Xeon).", "r²SCAN+U relaxation in a fixed cell, 6 runs (spin-polarised): from 2.7 min (28 atoms, 120 k-points, 9 steps) to 13 min (84 atoms, 30 k-points, cell with vacuum, 6 steps) on 16 vCPUs, summing to 36 min.", "r²SCAN+U relaxation in a fixed cell (84 atoms, 12 k-points, spin-polarised, cell with vacuum, 10 steps): 88 min on 16 vCPUs (AMD EPYC).", "r²SCAN+U single point with band energies, 4 runs (spin-polarised): from 23 s (28 atoms, 24 k-points, bands at 1 k-point) to 12 min (84 atoms, 70 k-points, bands at 26 k-points, cell with vacuum) on 16 vCPUs, summing to 21 min.", "HSE06 single point with band energies (28 atoms, 24 k-points, bands at 3 k-points, spin-polarised): 2.8 min on 16 vCPUs (AMD EPYC).", "HSE06 single point, unfinished (56 atoms, 12 k-points, spin-polarised, cell with vacuum): 20 h on 16 vCPUs (AMD EPYC).", "HSE06 single point (84 atoms, 6 k-points, spin-polarised, cell with vacuum): 3.0 h on 32 vCPUs (Intel Xeon).", "r²SCAN+U single point, out of memory (140 atoms, 40 k-points, spin-polarised, cell with vacuum): 15 s on 32 vCPUs (Intel Xeon).", "Together these used 762 vCPU-hours.", "These runs were for 6 cuts of its faces together."]}}